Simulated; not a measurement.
{"series": "Core levels after adsorption of the C2 hydrocarbons on bare Ir(111)", "what_changes": "the order of the C–C bond", "about": "These values are gathered from the members' own records, and the series may have further members that aren't given here. A pair of members is compared in the methods that have both. The methods disagree on it if two put it in opposite orders, each by more than any stated margin, and it's otherwise too close to tell if one is within that margin. Signs are counted likewise. A percentage is null where the mean size is within the margin. Agreement between methods doesn't show that they're right.", "quantities": [{"quantity": "C 1s binding energy from the Fermi level, in eV", "methods_and_checks": ["Plane-wave PAW DFT in VASP 6.6.1, as the difference of total energies with and without a core hole, corrected on a surface for the hole's periodic images. Each functional takes the same structure, which r²SCAN+rVV10 in our DFT code relaxed, mostly from a learned potential's proposal. Each element's binding energies are tied to one measured line, so the functionals' agreement on their size shows little, and it's their changes between members that test them. The runs have a frozen core, and on our test molecules r²SCAN's 2p shifts of Al, Si, P and S were on average 6 to 7% larger than all-electron PySCF's, by up to 0.6 eV, and some metals' were off by as large a share or more. A small shift whose initial- and final-state parts nearly cancel can be off by a larger one. A member with unlike atoms of an element gives the sort that its note names. Unless the quantity names an element, that atom can be of another element from one member to the next, as the one that binds comes first. Outside metals each face has its own zero, its vacuum level, so a change of binding energy between faces includes that of their potentials, and spectra wouldn't show it as it stands. Members can differ in their site and coverage, and their own records have the known errors."], "members": [{"member": "C2H4", "note": "1s of C in C2H4, bonded to 2 H and C, and to Ir of the surface", "r²SCAN": 282.95, "RPBE": 283.06, "PBEsol": 283.11}, {"member": "C2H2", "note": "1s of C in C2H2, bonded to H and C, and to 2 Ir of the surface", "r²SCAN": 283.68, "RPBE": 283.74, "PBEsol": 283.87}], "agreement": {"margin": 0.1, "all methods": {"on_each_member's_sign": {"agree": 2, "disagree": 0}, "on_each_pair's_order": {"agree": 1, "disagree": 0}}, "RPBE against r²SCAN": {"on_each_member's_sign": {"agree": 2, "disagree": 0}, "on_each_pair's_order": {"agree": 1, "disagree": 0}, "mean_difference": 0.085, "mean_absolute_difference_as_percent_of_the_mean_size": 0.0, "mean_absolute_difference_in_changes_between_members_as_percent_of_their_mean_size": 6.8}, "PBEsol against r²SCAN": {"on_each_member's_sign": {"agree": 2, "disagree": 0}, "on_each_pair's_order": {"agree": 1, "disagree": 0}, "mean_difference": 0.175, "mean_absolute_difference_as_percent_of_the_mean_size": 0.1, "mean_absolute_difference_in_changes_between_members_as_percent_of_their_mean_size": 4.1}}}, {"quantity": "shift of the named atom's line from the free molecule's, in eV", "methods_and_checks": ["Plane-wave PAW DFT in VASP 6.6.1, as the difference of total energies with and without a core hole, corrected on a surface for the hole's periodic images. Each functional takes the same structure, which r²SCAN+rVV10 in our DFT code relaxed, mostly from a learned potential's proposal. Each element's binding energies are tied to one measured line, so the functionals' agreement on their size shows little, and it's their changes between members that test them. The runs have a frozen core, and on our test molecules r²SCAN's 2p shifts of Al, Si, P and S were on average 6 to 7% larger than all-electron PySCF's, by up to 0.6 eV, and some metals' were off by as large a share or more. A small shift whose initial- and final-state parts nearly cancel can be off by a larger one. A member with unlike atoms of an element gives the sort that its note names. Unless the quantity names an element, that atom can be of another element from one member to the next, as the one that binds comes first. Outside metals each face has its own zero, its vacuum level, so a change of binding energy between faces includes that of their potentials, and spectra wouldn't show it as it stands. Members can differ in their site and coverage, and their own records have the known errors."], "members": [{"member": "C2H4", "note": "1s of C in C2H4, bonded to 2 H and C, and to Ir of the surface; counted from free C2H4's C bonded to 2 H and C", "r²SCAN": -2.32, "RPBE": -2.4, "PBEsol": -2.18}, {"member": "C2H2", "note": "1s of C in C2H2, bonded to H and C, and to 2 Ir of the surface; counted from free C2H2's C bonded to H and C", "r²SCAN": -2.12, "RPBE": -2.2, "PBEsol": -1.95}], "agreement": {"margin": 0.1, "all methods": {"on_each_member's_sign": {"agree": 2, "disagree": 0}, "on_each_pair's_order": {"agree": 1, "disagree": 0}}, "RPBE against r²SCAN": {"on_each_member's_sign": {"agree": 2, "disagree": 0}, "on_each_pair's_order": {"agree": 1, "disagree": 0}, "mean_difference": -0.08, "mean_absolute_difference_as_percent_of_the_mean_size": 3.6, "mean_absolute_difference_in_changes_between_members_as_percent_of_their_mean_size": 0.0}, "PBEsol against r²SCAN": {"on_each_member's_sign": {"agree": 2, "disagree": 0}, "on_each_pair's_order": {"agree": 1, "disagree": 0}, "mean_difference": 0.155, "mean_absolute_difference_as_percent_of_the_mean_size": 7.0, "mean_absolute_difference_in_changes_between_members_as_percent_of_their_mean_size": 15.0}}}, {"quantity": "shift from the substrate's own line, of a surface atom that the species has changed, in eV", "methods_and_checks": ["Plane-wave PAW DFT in VASP 6.6.1, as the difference of total energies with and without a core hole, corrected on a surface for the hole's periodic images. Each functional takes the same structure, which r²SCAN+rVV10 in our DFT code relaxed, mostly from a learned potential's proposal. Each element's binding energies are tied to one measured line, so the functionals' agreement on their size shows little, and it's their changes between members that test them. The runs have a frozen core, and on our test molecules r²SCAN's 2p shifts of Al, Si, P and S were on average 6 to 7% larger than all-electron PySCF's, by up to 0.6 eV, and some metals' were off by as large a share or more. A small shift whose initial- and final-state parts nearly cancel can be off by a larger one. A member with unlike atoms of an element gives the sort that its note names. Unless the quantity names an element, that atom can be of another element from one member to the next, as the one that binds comes first. Outside metals each face has its own zero, its vacuum level, so a change of binding energy between faces includes that of their potentials, and spectra wouldn't show it as it stands. Members can differ in their site and coverage, and their own records have the known errors."], "members": [{"member": "C2H4", "note": "4f7/2 of surface Ir bonded to 9 Ir, and to C of the species", "r²SCAN": -0.38, "RPBE": -0.36, "PBEsol": -0.36}, {"member": "C2H2", "note": "4f7/2 of surface Ir bonded to 9 Ir, and to C of the species", "r²SCAN": -0.21, "RPBE": -0.21, "PBEsol": -0.22}], "agreement": {"margin": 0.1, "all methods": {"on_each_member's_sign": {"agree": 2, "disagree": 0}, "on_each_pair's_order": {"agree": 1, "disagree": 0}}, "RPBE against r²SCAN": {"on_each_member's_sign": {"agree": 2, "disagree": 0}, "on_each_pair's_order": {"agree": 1, "disagree": 0}, "mean_difference": 0.01, "mean_absolute_difference_as_percent_of_the_mean_size": 3.4, "mean_absolute_difference_in_changes_between_members_as_percent_of_their_mean_size": 11.8}, "PBEsol against r²SCAN": {"on_each_member's_sign": {"agree": 2, "disagree": 0}, "on_each_pair's_order": {"agree": 1, "disagree": 0}, "mean_difference": 0.005, "mean_absolute_difference_as_percent_of_the_mean_size": 5.1, "mean_absolute_difference_in_changes_between_members_as_percent_of_their_mean_size": 17.6}}}]}